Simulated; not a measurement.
{"formula": "BaCe2ZnS5", "space_group": "I4/mcm", "property": "orbital make-up of the electronic states", "method": {"name": "r²SCAN, with Löwdin's projections of the states", "program": "our DFT code", "known_error": "In our tests on 61 crystals, our DFT code and VASP agreed within 0.05 eV on a centre and 1 point on a share nine times in ten, but another choice of orbitals often changes a share by 10 to 60% of itself, and typically moves a centre by 0.1 eV, or by 0.3 for an early metal's d and 0.7 for a metal's p."}, "notes": ["Our DFT code projects the states on free atoms' orbitals, made orthogonal by Löwdin's method, and our own script averages over energy, so counts and shares are approximate.", "A shell's centre is the mean energy of the middle 80% of its filled states, over all its element's atoms, and its marks are the means around their 10% and 90% points. Its count includes its share of the bonds, so a formally empty shell has one too.", "In our tests against measurement (in arXiv:1505.05245 and arXiv:2007.11150), r²SCAN put the d states of Zn and Cd 1.6 to 3.2 eV too high.", "Energies are from the valence-band top, and states are counted down to −12 eV, or −17 for Ba 5p, Ce 5d, Zn 3d and S 3p. A shell may have gaps between its marks, so its centre is a mean and needn't be a level. Weight in a distant band can pull a mark far out, and the centre too.", "The shares of the highest filled and the lowest empty state are means over any states that are degenerate with them. Those within 0.3 eV can differ, since a flatter band nearby can outweigh that state.", "The rest of the states lies in shells that aren't named, such as most elements' outer s, or in no orbital, as between the atoms. Most metals' empty p shells aren't projected on, so their neighbours' counts and shares take in part of that weight.", "The empty d shell of Ba is projected on for the shares, and not for the counts.", "The d shells of Ba and Ce are wide enough to take in part of the neighbours' states, so their weight in the filled states can be too high.", "These states are calculated without spin–orbit coupling, which would split Ba 5p and Ce 4f.", "The remaining notes are on the crystal's structure and ground state.", "r²SCAN leaves the 4f electron of trivalent Ce at the Fermi level, which can make an insulator a metal. A partly filled 4f shell has several states in r²SCAN, and a calculation can end in one that is up to 0.1 eV per atom above the lowest.", "Beside the open 4f shell of trivalent Ce, Eu or Yb, the gap in r²SCAN usually opens at the 4f levels, and was 4 to 8 times too narrow in our tests on five oxides.", "r²SCAN can choose the wrong magnetic order, or give one to a crystal that really has none."], "caution": "The crystal's structure or ground state is in some doubt; see the notes after the results.", "values": {"filled_shells": {"Ba 5p": {"electrons_per_atom": 6.0, "centre_eV": -13.44, "lower_mark_eV": -14.0, "upper_mark_eV": -12.6}, "Ce 5d": {"electrons_per_atom": 1.8, "centre_eV": null, "lower_mark_eV": null, "upper_mark_eV": -2.2}, "Ce 4f": {"electrons_per_atom": 1.2, "centre_eV": -0.37, "lower_mark_eV": -2.5, "upper_mark_eV": 0.0}, "Zn 3d": {"electrons_per_atom": 10.0, "centre_eV": -7.57, "lower_mark_eV": -7.6, "upper_mark_eV": -7.0}, "S 3p": {"electrons_per_atom": 4.9, "centre_eV": -3.12, "lower_mark_eV": -5.0, "upper_mark_eV": -1.7}}, "shares_within_0.3_eV_of_the_valence_band_top_percent": {"Ce 4f": 96, "Ce 5d": 2, "S 3p": 1}, "shares_within_0.3_eV_of_the_conduction_band_bottom_percent": {"Ce 4f": 87, "Ce 5d": 9, "S 3p": 1, "Ba 5d": 1, "the rest": 2}, "shares_of_the_highest_filled_state_percent": {"Ce 4f": 94, "S 3p": 5, "Ce 5d": 1}, "shares_of_the_lowest_empty_state_percent": {"Ce 4f": 46, "Ce 5d": 44, "Ba 5d": 3, "the rest": 6}, "other_spins_edge_below_the_valence_band_top_eV": 1.11, "other_spins_edge_above_the_conduction_band_bottom_eV": 0.32, "top_and_bottom_have_opposite_spins": false}, "structure": {"cell": {"a": 7.925, "c": 13.652}, "sites": [["Ba", "4a", 0, 0, 0.25], ["Ce", "8h", 0.1625, 0.6625, 0], ["Zn", "4b", 0, 0.5, 0.25], ["S", "4c", 0, 0, 0], ["S", "16l", 0.15, 0.65, 0.3643]], "relaxed_in": "r²SCAN", "starting_structure": "a measured one from the Crystallography Open Database"}, "ground_state": {"method": "r²SCAN", "program": "our DFT code", "energy_above_hull_meV_per_atom": 3, "magnetic_order": "ferromagnetic", "kind_of_order_is_decided_in_this_method": false}, "notes_on_the_results": {"notes": ["Part of Ce 5d lies far down, among the s bands, which pull its lower mark down to −12.8 eV, and can pull its centre too, which comes out at −4.59 eV, so neither is given as a value.", "The highest energy at which Ba 5p holds most of the states is −13.44 eV, with no empty range between that and the next filled states.", "The remaining notes are on the crystal's structure and ground state.", "The magnetic order is undecided, since the lowest states are too close to rank with confidence.", "The gap depends on the order: in r²SCAN and on the same k-points, another state, with opposed spins and no net moment, has a gap that is 0.16 eV wider.", "A distortion to a lower symmetry strains the crystal by up to 0.3% and shifts atoms by up to 0.05 Å, which is averaged out in the structure that is given."]}, "run_times": {"this_property": ["Our DFT code, r²SCAN single point with density of states, 2 runs (18 atoms, 5×5×5 k-mesh, 8×8×8 k-mesh for the density of states, spin-polarised): 2.2 min each on 16 vCPUs (AMD EPYC).", "Of these, the runs added for the analysis of the shells (methods run: r²SCAN) used 35 vCPU-minutes.", "Of these, the runs added for the analysis of the band edges (methods run: r²SCAN) used 36 vCPU-minutes.", "A calculation may also rest on runs that weren't added for it."]}}